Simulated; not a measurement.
{"material": "amorphous Ge₄₀As₂₅S₃₅", "family": "infrared chalcogenide glasses", "design": {"base": "Ge", "second": "S", "second_percent": 35, "third": "As", "third_percent": 25, "fourth": null, "fourth_percent": 0}, "nominal_atomic_percent": {"As": 25.0, "Ge": 40.0, "S": 35.0}, "method": "One cell of this glass, which learned potentials quenched from the melt and DFT then relaxed. One cell's values scatter about the glass's. The melts were cooled under a load, which was chosen to bring six trial glasses near their measured densities. So fast a quench leaves more disorder than a real glass has, and the composition may really crystallise or unmix. VASP then calculated the cells in r²SCAN+rVV10 at one k-point, without spin. A cell counts as relaxed if no force is over 0.15 eV/Å. A learned potential proposes how the ions follow a strain or a field, and directions in which it slides are pinned. That can leave one cell's modulus a fifth too high. The moduli are Voigt's averages, an upper bound. Neighbours are counted within 0.4 Å of the sum of their covalent radii but not across four-membered rings, and their means are over the atoms. The mean bond length averages each kind of bond's median. The formation energy is from the elements' crystals and molecules, whose runs had their own cutoff and k-meshes, with no correction. The electrons' responses are plain r²SCAN's. The spectrum is of independent electrons on a finer mesh, with the empty bands raised by HSE06's shift. Tauc's line is fitted where α is 100,000 to 400,000 per cm. The index is at 1550 nm, from that spectrum alone. The index leaves out the defects' absorption, below the Tauc gap or under 0.25 eV in r²SCAN. A nearly gapless cell's index can be a fifth from the others'.", "check_against_measurements": {"summary": "Against measurements on chalcogenide films and glasses, this method's mean error, and its root-mean-square error in a change, were: density 3% low and 4% (32 cases, and 1 with no value); Young's modulus 14% low and 20% (32 cases); index 7% high and 11% (18 cases); dielectric constant κ 4% high and 24% (8 cases, and 2 with no value); Tauc gap 22% low and 29% (27 cases). Over amorphous materials of all sorts, they were 1% high and 2% for 50 bond lengths, and 1% high and 13% for 53 coordination numbers. Between like materials the Tauc gap did no better than predicting no change. There were too few cases to judge dielectric constant κ. No formation energy or thermal conductivity was compared.", "properties": {"density": {"bar": "met", "least_change_taken_as_resolved": "10%"}, "Young's modulus": {"bar": "missed, with an error in a change of 20%, against a bar of 13% and 44% for predicting no change", "least_change_taken_as_resolved": "22%"}, "refractive index": {"bar": "missed, with an error in a change of 11%, against a bar of 3.5% and 22% for predicting no change", "least_change_taken_as_resolved": "13%"}, "mean bond length": {"bar": "missed, with an error in a change of 2.7% among films, against a bar of 2% and 22% for predicting no change", "least_change_taken_as_resolved": "4%"}, "mean coordination number": {"bar": "missed, with an error in a change of 13% (15% among films), against a bar of 10% and 69% for predicting no change", "least_change_taken_as_resolved": "17%"}}, "failed": {"Tauc gap, between like materials": "an error in a change of 29%, against a bar of 9% and 24% for predicting no change"}}, "atoms_in_the_cell": {"As": 24, "Ge": 39, "S": 34}, "density_g_per_cm3": 4.052, "youngs_modulus_gpa": 40.31, "mean_coordination": 3.031, "mean_bond_length_angstrom": 2.401, "formation_energy_ev_per_atom": -0.089, "static_dielectric_constant": 15.951, "refractive_index": 3.325, "tauc_gap_ev": 0.91, "bulk_modulus_gpa": 27.101, "shear_modulus_gpa": 16.097, "electronic_dielectric_constant": 10.124, "hse06_gap_between_levels_at_gamma_ev": 0.889, "failures": [], "structure_from_the_learned_potential": {"cubic_cell_side_angstrom": 13.352, "positions_angstrom": {"As": [[12.164, 11.776, 7.661], [5.987, 2.02, 3.038], [6.79, 8.932, 12.012], [9.846, 9.265, 9.845], [10.869, 3.263, 6.319], [9.201, 9.524, 12.231], [9.348, 3.203, 2.733], [7.293, 6.453, 12.086], [9.68, 1.696, 11.74], [7.583, 2.647, 12.608], [9.587, 7.108, 12.782], [12.991, 13.348, 5.819], [4.618, 4.258, 11.489], [1.027, 1.869, 6.738], [10.945, 1.336, 3.015], [7.77, 2.728, 4.642], [10.738, 0.947, 5.458], [8.204, 1.857, 8.288], [9.51, 3.321, 9.789], [7.192, 9.802, 7.629], [5.305, 5.069, 9.197], [7.433, 6.275, 9.617], [4.31, 1.939, 10.561], [11.52, 2.502, 8.609]], "Ge": [[0.355, 11.246, 2.128], [2.311, 8.579, 4.568], [13.299, 6.884, 1.591], [5.97, 0.909, 12.005], [1.304, 11.572, 13.072], [8.663, 0.199, 10.049], [2.555, 1.919, 4.762], [0.555, 11.739, 9.41], [6.737, 6.39, 2.86], [6.653, 11.692, 0.758], [6.565, 4.879, 4.798], [6.848, 9.753, 4.38], [5.983, 2.724, 8.854], [2.187, 4.674, 11.364], [12.655, 6.38, 7.876], [12.804, 4.431, 9.407], [6.44, 8.523, 9.61], [8.786, 7.353, 1.77], [8.931, 5.239, 7.604], [1.268, 3.444, 0.004], [12.193, 9.554, 6.176], [2.228, 8.896, 7.616], [12.986, 10.833, 11.465], [3.941, 4.24, 4.628], [12.982, 2.674, 3.192], [0.731, 5.775, 5.895], [12.912, 6.738, 12.182], [12.099, 8.65, 10.713], [5.921, 11.939, 7.384], [13.128, 3.575, 5.473], [5.781, 13.213, 4.17], [2.029, 0.432, 11.882], [3.855, 0.345, 7.531], [7.872, 1.671, 1.482], [3.612, 4.988, 2.182], [3.711, 8.763, 1.069], [10.796, 9.308, 2.861], [4.039, 10.295, 10.812], [10.377, 11.748, 9.559]], "S": [[2.432, 9.656, 12.455], [5.563, 11.319, 2.988], [1.558, 3.688, 9.459], [6.875, 12.495, 10.886], [4.995, 13.337, 0.408], [8.538, 12.922, 1.418], [5.654, 5.291, 1.254], [4.26, 8.14, 9.905], [5.228, 9.896, 6.415], [0.322, 7.266, 4.286], [2.415, 6.662, 1.146], [7.259, 6.327, 6.354], [3.22, 3.075, 1.052], [8.681, 9.597, 2.092], [5.422, 8.072, 3.461], [5.042, 2.223, 6.871], [13.107, 4.272, 1.526], [10.564, 7.066, 3.151], [11.33, 12.324, 11.493], [0.265, 1.544, 12.904], [2.586, 10.857, 8.834], [1.28, 1.183, 3.028], [1.159, 10.255, 5.873], [1.025, 0.481, 9.787], [2.299, 9.922, 2.61], [7.304, 12.729, 5.705], [2.939, 5.461, 6.264], [11.948, 4.795, 11.423], [10.591, 6.834, 7.135], [3.627, 13.202, 5.128], [12.301, 9.514, 1.216], [11.112, 10.798, 4.412], [13.308, 8.4, 8.713], [1.582, 6.772, 11.114]]}}, "structure_relaxed_by_dft": {"cubic_cell_side_angstrom": 13.285, "positions_angstrom": {"As": [[12.125, 11.784, 7.643], [5.924, 1.94, 3.026], [6.715, 8.912, 11.992], [9.762, 9.233, 9.814], [10.804, 3.288, 6.272], [9.139, 9.512, 12.224], [9.278, 3.229, 2.702], [7.203, 6.427, 12.074], [9.606, 1.701, 11.668], [7.47, 2.623, 12.489], [9.532, 7.048, 12.691], [12.919, 13.265, 5.734], [4.635, 4.194, 11.363], [1.031, 1.833, 6.732], [10.957, 1.424, 2.95], [7.737, 2.617, 4.625], [10.664, 0.984, 5.376], [8.172, 1.925, 8.192], [9.45, 3.351, 9.759], [7.132, 9.681, 7.581], [5.288, 5.052, 9.073], [7.394, 6.233, 9.596], [4.215, 1.902, 10.425], [11.452, 2.496, 8.556]], "Ge": [[0.314, 11.229, 2.172], [2.416, 8.635, 4.552], [0.23, 6.901, 1.644], [5.856, 0.857, 11.898], [1.239, 11.593, 13.063], [8.594, 0.242, 9.944], [2.579, 1.92, 4.768], [0.564, 11.711, 9.415], [6.757, 6.18, 2.783], [6.703, 11.61, 0.724], [6.548, 4.766, 4.779], [6.837, 9.57, 4.287], [5.939, 2.696, 8.783], [2.193, 4.683, 11.283], [12.596, 6.41, 7.88], [12.717, 4.426, 9.374], [6.39, 8.475, 9.589], [8.817, 7.196, 1.794], [8.938, 5.264, 7.53], [1.205, 3.425, 13.237], [12.157, 9.578, 6.206], [2.248, 8.845, 7.62], [12.884, 10.79, 11.455], [3.961, 4.189, 4.622], [12.956, 2.821, 3.202], [0.827, 5.791, 5.952], [12.792, 6.694, 12.161], [11.999, 8.61, 10.678], [5.848, 11.783, 7.332], [13.106, 3.606, 5.527], [5.732, 13.053, 4.128], [1.977, 0.536, 11.985], [3.803, 0.276, 7.485], [7.81, 1.682, 1.448], [3.663, 4.797, 2.137], [3.766, 8.712, 1.012], [10.65, 9.331, 2.91], [4.014, 10.313, 10.822], [10.289, 11.723, 9.506]], "S": [[2.398, 9.66, 12.436], [5.528, 11.172, 2.919], [1.574, 3.787, 9.325], [6.807, 12.43, 10.727], [4.945, 13.166, 0.392], [8.566, 12.894, 1.448], [5.71, 4.99, 1.205], [4.199, 8.144, 9.878], [5.132, 9.722, 6.398], [0.49, 7.19, 4.223], [2.583, 6.5, 1.048], [7.275, 6.326, 6.234], [3.188, 2.942, 0.96], [8.501, 9.435, 2.095], [5.419, 7.867, 3.366], [5.051, 2.117, 6.783], [13.046, 4.416, 1.51], [10.569, 7.067, 3.217], [11.209, 12.273, 11.471], [0.068, 1.573, 12.917], [2.586, 10.838, 8.816], [1.282, 1.27, 3.02], [1.213, 10.247, 5.846], [1.085, 0.509, 9.796], [2.2, 9.762, 2.496], [7.251, 12.585, 5.665], [3.066, 5.557, 6.2], [11.921, 4.651, 11.427], [10.563, 6.902, 7.05], [3.568, 13.089, 5.068], [12.019, 9.74, 1.216], [10.806, 10.75, 4.554], [13.247, 8.434, 8.702], [1.537, 6.779, 11.08]]}}, "run_times": ["melt and quench on a learned NEP in LAMMPS, and an anneal on PET-MAD-S 1.6, 6 runs (97 to 103 atoms): 1,334 to 1,493 s each on 4 vCPUs (Intel Xeon).", "r²SCAN+rVV10 relaxation in VASP, 6 runs (97 to 103 atoms): 328 to 1,150 s each on 16 vCPUs (AMD EPYC, Intel Xeon).", "r²SCAN response to a field in VASP, 4 runs (97 to 103 atoms): 1,471 to 3,660 s each on 16 vCPUs (AMD EPYC).", "r²SCAN+rVV10 force constants in VASP, 4 runs (97 to 103 atoms): 341 to 599 s each on 16 vCPUs (AMD EPYC, Intel Xeon).", "r²SCAN+rVV10 elastic constants in VASP, 6 runs (97 to 103 atoms): 655 to 978 s each on 16 vCPUs (AMD EPYC).", "HSE06 levels in VASP, 4 runs (97 to 103 atoms): 102 to 208 s each on 16 vCPUs (AMD EPYC, Intel Xeon).", "r²SCAN optical spectrum in VASP, 4 runs (97 to 103 atoms): 513 to 651 s each on 16 vCPUs (AMD EPYC, Intel Xeon)."]}